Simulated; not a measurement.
{"formula": "Ba2CdBi2", "space_group": "Ibam", "property": "Bader charges", "method": {"name": "r²SCAN+rVV10, with Bader's analysis of the density", "program": "our DFT code", "known_error": "In our tests on over 100 crystals, our DFT code's and VASP's mean charges of an element differed by 0.01 e in the median, and by about 0.3 e at most, in perchlorates, where our DFT code's match a calculation with all the electrons."}, "notes": ["A Bader charge is not an oxidation state: in a salt it's usually smaller, and in an alloy it also counts how the atoms share the space.", "Our own script averages the atoms' charges, and gives any maximum of the density on a bond between two like atoms of a non-metal or metalloid to those atoms.", "The values leave out spin–orbit coupling.", "The remaining notes are on the crystal's structure and ground state.", "Without spin–orbit coupling, the gap in r²SCAN+rVV10 of a compound of Pb, Bi or Po can be far wider than the real one, as it is in PbTe and Bi₂Te₃.", "With spin–orbit coupling a gap in r²SCAN+rVV10 is usually too narrow, so it needn't be nearer the real one than the gap without."], "values": {"mean_charges_e": {"Ba": 1.29, "Cd": 0.06, "Bi": -1.32}, "mean_basin_volumes_Å3": {"Ba": 31.8, "Cd": 23.4, "Bi": 54.8}}, "structure": {"cell": {"a": 7.447, "b": 14.585, "c": 7.24}, "sites": [["Ba", "8j", 0.2031, 0.3636, 0], ["Cd", "4a", 0, 0, 0.25], ["Bi", "8j", 0.2203, 0.1179, 0]], "relaxed_in": "r²SCAN+rVV10", "starting_structure": "a guess, made by putting other elements into another crystal's structure, and relaxing or resizing it with learned potentials"}, "ground_state": {"method": "r²SCAN+rVV10", "program": "our DFT code", "energy_above_hull_meV_per_atom": 6, "magnetic_order": "none"}, "notes_on_the_results": {"notes": ["The remaining notes are on the crystal's structure and ground state.", "The crystal lies 6 meV per atom above another structure of this formula, one built by analogy with a form of Ba₂CdAs₂, in space group Cmc2_1.", "Spin–orbit coupling takes the ground state's density of states at the Fermi level from 0.00 to 0.06 per eV per atom."]}, "run_times": {"this_property": ["Our DFT code, r²SCAN+rVV10 single point with Bader charges (10 atoms, 96 k-points): 61 s on 4 vCPUs (Intel Xeon)."]}}